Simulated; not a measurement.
{"formula": "Ag2RhV2S6", "space_group": "P-1", "property": "Bader charges", "method": {"name": "r²SCAN, with Bader's analysis of the density", "program": "our DFT code", "known_error": "In our tests on over 100 crystals, our DFT code's and VASP's mean charges of an element differed by 0.01 e in the median, and by about 0.3 e at most, in perchlorates, where our DFT code's match a calculation with all the electrons."}, "notes": ["A Bader charge is not an oxidation state: in a salt it's usually smaller, and in an alloy it also counts how the atoms share the space.", "Our own script averages the atoms' charges, and gives any maximum of the density on a bond between two like atoms of a non-metal or metalloid to those atoms.", "The remaining notes are on the crystal's structure and ground state.", "r²SCAN can choose the wrong magnetic order, or give one to a crystal that really has none."], "caution": "The crystal's structure or ground state is in some doubt; see the notes after the results.", "values": {"mean_charges_e": {"Ag": 0.38, "Rh": 0.58, "V": 1.56, "S": -0.74}, "mean_basin_volumes_Å3": {"Ag": 26.1, "Rh": 13.8, "V": 9.1, "S": 22.5}}, "structure": {"cell": {"a": 5.783, "b": 5.862, "c": 7.416, "alpha": 77.59, "beta": 86.8, "gamma": 63.38}, "sites": [["Ag", "2i", 0.3134, 0.844, 0.5082], ["Rh", "1a", 0, 0, 0], ["V", "2i", 0.2836, 0.3341, 0.9956], ["S", "2i", 0.0298, 0.6026, 0.2047], ["S", "2i", 0.3247, 0.7204, 0.8338], ["S", "2i", 0.3578, 0.9326, 0.1849]], "relaxed_in": "r²SCAN", "starting_structure": "a calculated one from the Alexandria database"}, "ground_state": {"method": "r²SCAN", "program": "our DFT code", "energy_above_hull_meV_per_atom": 21, "magnetic_order": "antiferromagnetic"}, "notes_on_the_results": {"notes": ["The remaining notes are on the crystal's structure and ground state.", "The crystal's relaxation began in space group C2/m with 11 atoms in the primitive cell, and didn't keep that symmetry.", "Against the structure on which the magnetic orders were first compared, the lowest one's relaxation strains the crystal by up to 4.3% and shifts atoms by up to 0.15 Å.", "Without a U, the gap in r²SCAN of a compound with moments on an open d shell can be several times too narrow."]}, "run_times": {"this_property": ["Our DFT code, r²SCAN single point with Bader charges (22 atoms, 300 k-points, spin-polarised): 5.1 min on 16 vCPUs (AMD EPYC)."]}}